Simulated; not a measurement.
{"formula": "Hf4SnGe", "space_group": "P4/mcc", "property": "Mössbauer parameters", "of": {"nucleus": "119Sn"}, "method": {"name": "r²SCAN", "program": "dft", "known_error": "In our tests its isomer shifts missed 27 measured ones by 0.12 mm/s on average, and its splittings were typically a quarter off, and too large for tin(II)."}, "notes": ["The parameters are for atoms at rest. Velocities are for the γ ray of 23.87 keV. The splitting has the sign of eQVzz, for the excited level's tabulated quadrupole moment Q of −132 mb (Stone, IAEA, INDC(NDS)-0833, 2021).", "The isomer shift is against CaSnO₃ or SnO₂, from the density at the nucleus by a straight line that is fitted to the measured shifts of 27 sites. How well it ranks similar crystals hasn't been tested.", "Spin–orbit coupling is left out, which can move the gradients at and beside Hf and Sn. In our tests it moved some heavy elements' by next to nothing, and Bi's in Bi₂Se₃ by over half."], "values": {"sites": {"Sn": {"isomer_shift_mm_per_s": 1.67, "quadrupole_splitting_mm_per_s": -1.38, "Vzz_1e21_V_per_m2": 16.7, "asymmetry": 0, "Vzz_axis": "along c (towards a neighbouring Sn)"}}}, "structure": {"cell": {"a": 6.73, "c": 5.466}, "sites": [["Hf", "8m", 0.1625, 0.3571, 0], ["Sn", "2a", 0, 0, 0.25], ["Ge", "2c", 0.5, 0.5, 0.25]], "relaxed_in": "r²SCAN", "starting_structure": "a calculated one from the Alexandria database"}, "ground_state": {"method": "r²SCAN", "program": "dft", "energy_above_hull_meV_per_atom": 52, "magnetic_order": "none"}, "notes_on_the_results": {"notes": ["By Löwdin's projections, Sn's valence shell holds 1.21 s and 3.11 p electrons, of which the p orbital along the axis of Vzz holds 0.84 electrons, and the two across it 1.13 each on average. These counts move charge from anions to cations, so they compare only between sites with like neighbours, and to about 0.03 electron. In our tests such counts followed large changes of a gradient, but not always those of about 10%. In a few test crystals an s electron was worth about +3.6 mm/s of shift, and a p electron −0.4."]}, "run_times": {"this_property": ["r²SCAN single point with electric field gradients (12 atoms, 768 k-points): 28 s on 16 vCPUs (Intel Xeon).", "r²SCAN single point with electric field gradients (12 atoms, 360 k-points): 47 s on 4 vCPUs (Intel Xeon).", "r²SCAN single point (12 atoms, 360 k-points): 91 s on 4 vCPUs (Intel Xeon).", "Together these used 17 vCPU-minutes."]}}